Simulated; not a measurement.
{"formula": "Y2AgSb4", "space_group": "P-4m2", "property": "electric field gradients and quadrupole couplings", "method": {"name": "r²SCAN+rVV10", "program": "dft", "known_error": "In our tests on 74 crystals, 83 quadrupole couplings of various elements lay typically 10% from the measured ones, and within 25% four times in five, though small ones can be far off."}, "notes": ["The gradients are for atoms at rest. Vzz is the tensor's principal value of largest size. A coupling is the size of eQVzz/h, for the isotope's tabulated quadrupole moment Q (Stone, IAEA, INDC(NDS)-0833, 2021). A site's number counts its element's sites in the structure's order.", "Spin–orbit coupling is left out, which can move the gradients at and beside Sb. In our tests it moved some heavy elements' by next to nothing, and Bi's in Bi₂Se₃ by over half."], "caution": "Some of these results are doubtful; see the notes after them.", "structure": {"cell": {"a": 4.336, "c": 9.798}, "sites": [["Y", "2g", 0, 0.5, 0.2474], ["Ag", "1a", 0, 0, 0], ["Sb", "1c", 0.5, 0.5, 0.5], ["Sb", "1d", 0, 0, 0.5], ["Sb", "2g", 0, 0.5, 0.8368]], "relaxed_in": "r²SCAN+rVV10", "starting_structure": "a calculated one from the Alexandria database"}, "values": {"sites": {"Y": {"Vzz_1e21_V_per_m2": 1.99, "asymmetry": 0.57}, "Ag": {"Vzz_1e21_V_per_m2": 1.33, "asymmetry": 0.0}, "Sb1": {"Vzz_1e21_V_per_m2": -33.8, "asymmetry": 0.0, "Vzz_axis": "along c", "isotope": "121Sb", "quadrupole_coupling_size_MHz": 443, "highest_NQR_line_MHz": 133}, "Sb2": {"Vzz_1e21_V_per_m2": -32.0, "asymmetry": 0.0, "Vzz_axis": "along c", "isotope": "121Sb", "quadrupole_coupling_size_MHz": 420, "highest_NQR_line_MHz": 126}, "Sb3": {"Vzz_1e21_V_per_m2": 20.4, "asymmetry": 0.57, "Vzz_axis": "along c", "isotope": "121Sb", "quadrupole_coupling_size_MHz": 268, "highest_NQR_line_MHz": 76.0}}}, "ground_state": {"method": "r²SCAN+rVV10", "program": "dft", "energy_above_hull_meV_per_atom": 79, "magnetic_order": "none"}, "notes_on_the_results": {"notes": ["By Löwdin's projections, Sb1's p orbital along the axis of Vzz holds 1.37 electrons, and the two across it 1.01 each on average; Sb2's p orbital along the axis of Vzz holds 1.36 electrons, and the two across it 1.01 each on average; Sb3's p orbital along the axis of Vzz holds 1.18 electrons, and the two across it 1.33 each on average. These counts move charge from anions to cations, so they compare only between sites with like neighbours, and to about 0.03 electron. In our tests such counts followed large changes of a gradient, but not always those of about 10%.", "At Y and Ag, a coarser mesh of k-points may change the gradient by up to a quarter, or by 0.04 × 10²¹ V/m² where it is small."]}, "run_times": {"this_property": ["r²SCAN+rVV10 single point with electric field gradients, 2 runs (7 atoms): 11 s (1,024 k-points) and 19 s (2,250 k-points) on 16 vCPUs (AMD EPYC).", "r²SCAN+rVV10 single point (7 atoms, 486 k-points): 32 s on 4 vCPUs (AMD EPYC).", "Together these used 10 vCPU-minutes."]}}